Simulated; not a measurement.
{"formula": "MgMnO3", "space_group": "R-3", "property": "magnetic ground state among collinear orders", "method": {"name": "r²SCAN+U (U = 1.7 eV on Mn)", "program": "dft", "known_error": "On oxides and halides with a U in our tests, it told rightly whether a magnet has a net moment or is an antiferromagnet in 158 of 184, missed measured ordered moments by 0.3 μB on average, and gave an order to 10 of 11 that really have none. Its competing phases and elements may have used one too. Put on one zero, their energies agreed within 0.13 meV per atom in nine of ten, but about one magnetic run in fifty ended in another state."}, "notes": ["The moments are spins alone, and a site's is that within a sphere whose radius is about 0.4 of its atom's shortest bond.", "In our tests on oxides, the gap in r²SCAN with a U missed measured ones by 0.5 eV on average, and was about as often too wide as too narrow."], "caution": "Some of these results are doubtful; see the notes after them.", "values": {"magnetic_order": "ferromagnetic", "kind_of_order_is_decided_in_this_method": true, "net_moment_μB_per_formula_unit": 3.0, "magnetisation_T": 0.72, "site_moments_μB": {"Mn": 2.64}, "list_of_orders": [{"order": "parallel spins", "energy_meV_per_magnetic_atom": 0}, {"order": "spins opposed in none of the Mn–Mn pairs at 2.86 Å and all at 4.33 Å", "energy_meV_per_magnetic_atom": 1.6}, {"order": "spins opposed in 1/3 of the Mn–Mn pairs at 2.86 Å and all at 4.33 Å", "energy_meV_per_magnetic_atom": 3.5}, {"order": "spins opposed in 1/3 of the Mn–Mn pairs at 2.86 Å and none at 4.33 Å", "energy_meV_per_magnetic_atom": 4.1}, {"order": "spins opposed in all of the Mn–Mn pairs at 2.86 Å and all at 4.33 Å", "energy_meV_per_magnetic_atom": 6.2}]}, "measured": ["Measured: ordered moment 2.527 μB (for Mn, 3 K, powder neutron diffraction)."], "structure": {"cell": {"a": 4.943, "c": 13.712}, "sites": [["Mg", "6c", 0, 0, 0.1407], ["Mn", "6c", 0, 0, 0.342], ["O", "18f", 0.0182, 0.3753, 0.9222]], "relaxed_in": "r²SCAN+U (U = 1.7 eV on Mn)", "starting_structure": "a calculated one from the Materials Project"}, "ground_state": {"method": "r²SCAN+U", "program": "dft", "energy_above_hull_meV_per_atom": 0}, "notes_on_the_results": {"notes": ["By their coarse meshes of k-points, the list's energies can be several meV off.", "Learned potentials relaxed some other structures of this formula and put them higher, and DFT didn't calculate them, so one may still be lower.", "This is the lowest state found from ten collinear starts. The list's distances and energies, per Mn, are from rougher runs with fewer k-points, on the structure relaxed from parallel spins. With the full k-points, and relaxed only where that promised a gain, the best other state lies 1.6 meV per Mn higher. The list leaves out further states, from +4.4 up."]}}